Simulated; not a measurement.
{"film": "amorphous In–Ga oxide (In:Ga = 2:1)", "defect": "one H in an oxygen vacancy", "method": "Plane-wave PAW DFT in VASP 6.6.1, with the potentials In_d, Ga_d_GW, Zn, O and H, at 450 eV, in a periodic amorphous cell of about 72 metal atoms, made self-consistent at the one k-point (¼, ¼, ¼). Each run begins with a rough one in PBEsol, which in a charged cell gives a BRMIX warning, as it starts from neutral atoms. Every run is a single point at a structure that r²SCAN relaxed in our DFT code, in a cell that a learned potential had quenched. A defect's structure is a minimum from a search about one site. It needn't be the lowest there, nor its charge the stable one. The cell has one defect for about 100 O, and a uniform background cancels any charge. Its O are matched to the perfect film's by the least movement, which also names any vacant site, and a distance from the defect is from the nearest of that site and its H. r²SCAN and LAK are meta-GGAs, and HSE06 is a screened hybrid. A shift is a core electron's binding energy, as XPS sees it, less its element's mean in the perfect cell. An initial-state shift has no hole, and is that of the depth of r²SCAN's 1s level, for the metals too. A shift with the hole comes from the cost in total energy of taking an electron from one atom's O 1s, In 3d, Ga 2p or Zn 2p shell and out of the cell, while the valence electrons relax, without spin, and the atoms and the other core electrons are held. That cost less the 1s level's depth is set against its mean over eight O, or two atoms of that metal, drawn at random from the perfect cell, and the difference is added to the initial-state shift. A defect's cell is aligned with the perfect one on the levels of the half of the atoms that lie furthest from the defect. The atoms described are any hydroxyl's O, the nearest metal to any H on metal and, where electrons are trapped, the nearby metal or pair of metals whose spheres gain most s electrons in r²SCAN. Beside an H, those must also match the metals that hold the electrons in our DFT code. If that leaves no O or no metal, the most changed one is added, which is that within 4 Å whose 1s level the defect moves most, up or down. In, Ga and Zn count as bonded to O within 2.65, 2.35 and 2.5 Å, and to H within 2.45, 2.2 and 2.25, and H to O within 1.3.", "film's_making": "The film is modelled by 8 cubic, periodic and stoichiometric cells of 180 atoms, with no surface and no hydrogen of their own. A learned potential cooled each from a melt, at 10 K/ps from 1,900 to 700 K, at no pressure. r²SCAN relaxed the cells to zero pressure, though a cube keeps a shear stress of about 1 GPa, and aged them: it put a vacancy (neutral, and +2) or a proton at each O, or a hydride beside each metal atom, relaxed, undid that and relaxed again, and kept any form that was over 0.04 eV lower with no O–O or metal–metal bond. A wider search can still find lower ones. A sputtered or ALD film isn't made so, and its structure may differ.", "known_errors": "An initial-state shift can have the wrong sign beside a defect: in our first 450 or so defects, r²SCAN's hole added 0.4 to 1.0 eV at a hydroxyl, and took 0.3 to 1.0 eV from a metal with trapped electrons, 0.2 ± 0.1 from a hydride's metal and 0.1 ± 0.2 from an O beside a vacancy. Beside a charged defect that was alone, with no free carriers, the shifts would be roughly 0.2 eV higher for each positive charge and lower for each negative one, which can be 100% of them, and that isn't added. The few drawn atoms leave the zero of the shifts with a hole unsure by about 0.04 eV, or 8% of a shift of 0.5 eV. In five defects' cells, a cutoff of 600 eV or four k-points moved r²SCAN's shifts by at most 0.01 eV, or 2% of their mean size. Between gases, such shifts were within about 5% of those of PySCF with all electrons, though each metal had only two or three gases. No larger cell was tried, and no second code has repeated a film.", "lab_check": "Against hydroxyls' measured O 1s shifts in eight crystalline hydroxides and oxyhydroxides, r²SCAN's were 14% (0.16 eV) off on average, mostly too small, which passes our bar of 25%. LAK's and HSE06's were 12% off. In amorphous InGaZnO₄, ZnGa₂O₄ and ZnAl₂O₄, seven separations of O 1s from a metal's line, less the same in that metal's own oxide, were 92% (0.23 eV) off in r²SCAN, which misses that bar, though the sources themselves scatter by 0.1 to 0.3 eV. The shifts of metal–metal bonds in GaSe and InSe had the right sign and were 33% too small, but are too few for a test. No shift at a vacancy or a hydride was checked.", "series": "XPS shifts: single H atoms in oxygen vacancies in amorphous In–Ga oxide (In:Ga = 2:1)", "cell": {"name": "cell 1, site 125", "atoms_with_no_defect": "In48 Ga24 O108", "side_Å": 13.25, "film's_density_g/cm³": 6.44}, "charge": "+1", "hydrogen_is": "H on metal", "metals_about_the_vacant_site_in_the_perfect_film": "InGa2", "atoms_within_4_Å_of_the_defect_or_described_below,_by_their_numbers_in_this_cell,_xyz_in_Å": "the vacant site: -4.13 -0.59 1.28; H 179: 0.00 0.00 0.00; O 118: -2.99 -0.03 0.44; Ga 62: -0.61 0.46 -1.54; In 42: 1.69 -0.82 0.71; Ga 67: -2.61 0.37 2.28; O 114: -0.60 2.25 -0.85; Ga 54: -2.82 -1.56 -0.64; O 172: 0.37 -2.52 0.31; O 168: -1.30 -1.42 -1.80; In 21: 6.50 -0.62 0.81; O 82: 2.60 0.77 -0.29; O 110: 0.96 0.14 -2.55; O 105: -6.03 -2.55 1.01; O 173: -5.87 1.10 -0.07; O 145: -4.26 1.93 2.50; O 162: -1.19 -0.91 2.42; O 93: -3.43 -0.05 4.02; O 98: -2.60 -2.97 0.50; In 35: -0.27 2.71 1.19; Ga 57: -1.07 -2.46 1.45; O 91: 1.34 1.80 2.11; In 45: -3.88 1.11 -1.28; O 141: 6.54 0.61 2.64; O 123: -4.06 -1.00 -1.90; Ga 66: -5.29 2.40 1.09; In 13: 0.61 -2.73 -1.77; Ga 48: 2.35 1.26 -2.04; O 107: -3.68 -3.29 3.28; O 75: 2.72 -2.01 -0.91; O 125: 1.89 -1.18 2.71; O 74: -1.59 1.87 2.60; O 177: -2.07 0.94 -2.78; O 94: -6.13 -1.94 3.96; O 178: -3.85 2.77 -0.02; In 15: -5.37 1.33 4.18; In 29: -4.19 -1.88 4.77; In 28: -5.87 -3.70 2.88; In 20: 0.31 -0.64 3.91; In 41: 3.00 2.48 0.82", "atoms": [{"line": "O 1s of atom 168", "is": "the most changed O within 4 Å", "neighbours_(and_how_many_O_each_metal_has)": "Ga at 1.92 Å (4 O), Ga at 2.02 Å (4 O), In at 2.32 Å (6 O), In at 2.41 Å (7 O)", "from_the_defect_Å": 2.63, "in_the_perfect_film": "Ga at 1.94 Å (5 O), In at 2.14 Å (6 O), In at 2.14 Å (6 O)", "moved_from_there_Å": 0.39, "initial-state_shift_in_r²SCAN_eV": 0.35, "of_which_the_change_from_the_perfect_film_eV": 1.19, "shift_with_the_hole_eV": {"r²SCAN": 0.16, "LAK": 0.16, "HSE06": 0.14}}, {"line": "Ga 2p of atom 62", "is": "the nearest metal to an H on metal", "neighbours": "O at 1.90, 1.91, 1.97 and 2.02 Å; H at 1.72 Å; nearest metal Ga at 3.11 Å", "from_the_defect_Å": 1.72, "in_the_perfect_film": "O at 1.92, 1.93, 1.94, 1.95 and 1.97 Å; nearest metal In at 3.09 Å", "moved_from_there_Å": 0.25, "initial-state_shift_in_r²SCAN_eV": 0.22, "of_which_the_change_from_the_perfect_film_eV": 0.56, "shift_with_the_hole_eV": {"r²SCAN": 0.01, "LAK": 0.04, "HSE06": 0.01}}], "other_atoms_within_4_Å": {"columns": "the atom (and its neighbours), its distance from the defect in Å, its initial-state shift in r²SCAN, and the change in that from the perfect film, in eV", "rows": ["O 118 (InGa2) 1.53 0.17 0.64", "In 42 (4 O and 1 H, was 6 O) 2.01 0.34 0.44", "Ga 67 (5 O) 2.06 0.06 0.20", "O 114 (In2Ga) 2.47 -0.12 0.19", "Ga 54 (4 O) 2.51 0.41 0.46", "O 172 (In2Ga) 2.56 -0.07 -0.08", "In 21 (5 O) 2.66 0.35 0.04", "O 82 (In2Ga) 2.73 0.03 0.11", "O 110 (InGa2) 2.73 0.32 0.25", "O 105 (In2Ga) 2.74 0.46 0.15", "O 173 (In3Ga) 2.78 0.26 0.14", "O 145 (In2Ga2) 2.80 0.04 0.14", "O 162 (InGa2) 2.85 0.01 0.11", "O 93 (In3Ga) 2.89 0.27 0.01", "O 98 (InGa2) 2.93 0.55 0.11", "In 35 (5 O) 2.97 -0.17 -0.04", "Ga 57 (4 O) 3.05 -0.06 0.04", "O 91 (In3) 3.08 -0.29 0.09", "In 45 (6 O) 3.08 0.18 0.05", "O 141 (In2Ga) 3.16 -0.08 -0.05", "O 123 (In3Ga) 3.20 0.33 0.26", "Ga 66 (4 O) 3.22 0.11 0.05", "In 13 (6 O) 3.32 0.41 0.28", "Ga 48 (4 O) 3.36 0.04 0.14", "O 107 (In2Ga) 3.39 -0.20 -0.01", "O 75 (In3Ga) 3.51 0.68 0.13", "O 125 (In3) 3.51 -0.30 0.26", "O 74 (In2Ga) 3.58 -0.45 0.06", "O 177 (In3Ga) 3.59 0.51 0.25", "O 94 (In3) 3.61 -0.45 -0.03", "O 178 (In2Ga) 3.61 -0.23 -0.09", "In 15 (6 O) 3.70 -0.07 0.03", "In 29 (6 O, was 5 O) 3.72 -0.07 -0.06", "In 28 (5 O) 3.91 0.12 0.01", "In 20 (5 O, was 4 O) 3.97 0.21 0.13", "In 41 (6 O) 3.98 -0.01 0.04"]}, "initial-state_shifts_in_r²SCAN_of_the_cell's_107_O": {"mean_change_from_the_perfect_film_of_the_22_within_4_Å_eV": 0.17, "greatest_eV": {"here": 1.05, "at_the_same_sites_in_the_perfect_film": 1.0}, "number_over_+0.8_eV": {"here": 2, "at_the_same_sites_in_the_perfect_film": 2}}, "rough_addition_to_the_shifts_beside_the_defect_if_it_were_alone,_with_no_background_or_free_carriers,_as_a_point_charge_in_the_film's_calculated_static_permittivity_eV": 0.17, "mean_seconds_for_one_hole_on_16_vCPUs,_with_the_last_two_starting_from_r²SCAN's_orbitals": {"the start in PBEsol": 217, "r²SCAN": 316, "LAK": 442, "HSE06": 2331}, "run_times": ["r²SCAN ground state, with core levels and field gradients, in VASP, 2 runs (180 atoms): 805 to 1,201 s each on 16 vCPUs (AMD EPYC, Intel Xeon).", "single points with a core hole in r²SCAN, then LAK, then HSE06, in VASP, 2 runs (180 atoms): 3,070 to 3,545 s each on 16 vCPUs (AMD EPYC, Intel Xeon).", "LAK ground state, with core levels and field gradients, in VASP (180 atoms): 1,230 s on 16 vCPUs (AMD EPYC).", "HSE06 ground state, with core levels and field gradients, in VASP (180 atoms): 2,879 s on 16 vCPUs (Intel Xeon)."]}